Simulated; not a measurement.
{"step": "RhO(Me-amd)* → Rh(Me-amd)* + O*", "abbreviations": {"Me-amd": "N,N'-dimethylacetamidinate, C4H9N2"}, "face": "Rh(111)", "about": "Part of a network of reactions for the thermal atomic layer deposition of Rh on itself. The slab was cut from the crystal at rev-vdW-DF2's lattice (a = 3.811 Å), and is 6.6 Å thick, with its lowest 50% of atoms held. In rev-vdW-DF2's tests of this slab with Cl, CO and an adatom, a finer k-mesh than the energies' moved an energy of adsorption by up to 0.01 eV (0.6%), a wider cell (where the site was the same) by 0.04 eV (2.1%), and more held layers by 0.06 eV (3.0%), where the percentages are of those energies' mean size. The clean slab has no moment in rev-vdW-DF2, but r²SCAN+rVV10 has a magnetic state that is 3 meV an atom lower, which isn't used.", "method": "Plane-wave PAW DFT in our DFT code. rev-vdW-DF2 made the structures and vibrations, from starts that learned potentials proposed, and r²SCAN+rVV10, optB88-vdW and RPBE are single points on those structures. optB88-vdW is close kin to rev-vdW-DF2, so their agreement shows little, and RPBE has no dispersion, so it binds large fragments too weakly. A star marks what is adsorbed. Each fragment is alone in its cell on a clean face, where a film that grows is crowded and rough. Energies are electronic, with no zero-point energy unless they say so. The slab is Rh64, with its lowest 32 atoms held, in a cell of 1.01 nm² by 25 Å, with a dipole correction. Its k-mesh is 2×2 shifted for structures and 3×3 shifted for energies, which are extrapolated from a Gaussian smearing of 0.2 eV. Each energy had a search for lower electronic states. rev-vdW-DF2's also tested for a magnet, and the other methods have spin only where it found one. Wavenumbers are with the slab held still, so by the reduced mass the stretch of a bond to one of its atoms is too low, by up to about half where that atom is much the lighter. Reactants and products are each at their lowest found, and apart, from runs that aren't among those timed here. Atoms count as bonded within 1.22 times the sum of their covalent radii plus 0.1 Å, and hollows of different stacking aren't told apart.", "search": "The learned potential PET-MAD began 18 scans and 40 guesses with the bonds half made, and refined the lowest, which it also tried at 24 other places. Another learned potential climbed from 32 copies of the lowest tops. DFT tried 2 of the lowest paths, and a lower one may exist. Moves between sites and conformers are taken to be faster than the step. One calculator jumped between all these structures, which is the likely cause of any warning on its trajectory's energy.", "known_errors": ["Against 15 barriers of small molecules on Ru, Rh, Ir and NiAl, derived from measurements (three are those of functionals that match molecular beams, one of them RPBE), the mean absolute error was 0.41 eV (46% of the mean size) in rev-vdW-DF2, 0.50 (55%) in r²SCAN+rVV10, 0.35 (39%) in optB88-vdW and 0.16 (18%) in RPBE. On average rev-vdW-DF2 put the 7 from the gas 0.56 eV (77%) too low, the 5 splittings on the surface 0.29 eV (31%) too low and the 3 recombinations 0.28 eV (22%) too high. In rev-vdW-DF2, 29 differences between them of over 0.2 eV (0.87 on average) were 58% off, and 86% had the right sign. So rev-vdW-DF2 missed our pass mark (0.2 eV and 25%, with differences under 50% off and 85% right in sign). RPBE met it. Trends between faces are barely tested. No measured case had a halogen, a precursor or a large ligand, or was on Mo or a silicide.", "In all 26 whole reactions that were checked against tabulated enthalpies (of metal halides, carbonyls and RuO₄), all four methods put the way from the gaseous precursor to the film too far uphill, by a mean 1.6 to 1.9 eV a molecule (47% to 57% of the mean size). Their spread doesn't show this error, and how it's shared among the steps is unknown.", "A random 162 steps were searched again on PET-MAD alone, about three times as hard and from another seed. In rev-vdW-DF2 its top was over 0.1 eV lower (about 14% of a typical barrier) in 24, and that much higher in 11. Only 10 of the lower ones were converged saddles that lead to the products, and those were at most 0.5 eV lower.", "As a test of the program alone, VASP made r²SCAN+rVV10 single points on the same structures for 1099 steps of smaller fragments without spin. Its barriers differed from our DFT code's by a mean 0.004 eV (0.6% of their mean size), and by at most 0.03."], "outcome": "The top is a saddle that was converged on DFT's forces, with a negative curvature along its mode. DFT relaxations from its two sides gave the structures before and after it. Those could stop at 0.05 eV/Å, so either may be a shelf and no true minimum.", "top_above_the_reactants_eV": {"rev-vdW-DF2": 0.39, "r²SCAN+rVV10": 0.37, "optB88-vdW": 0.34, "RPBE": 0.16, "range": "0.23 eV, 73% of their mean size (0.05 eV without RPBE)"}, "reaction_energy_eV": {"rev-vdW-DF2": 0.18, "r²SCAN+rVV10": 0.16, "optB88-vdW": 0.13, "RPBE": -0.09, "range": "0.27 eV, 193% of their mean size (0.05 eV without RPBE)", "signs": "differ, but only by RPBE's"}, "rates": {"about": "By transition-state theory, at kT/h over the highest in free energy of the top and the two sides, with no tunnelling, diffusion or count of equivalent paths. Where two fragments meet, a constant is per site, and is to be multiplied by both coverages. The adsorbate's atoms vibrate harmonically on a rigid slab, with imaginary modes and those under 50 cm⁻¹ raised to that, which understates the entropy of what is loosely bound.", "°C": [200, 300, 400], "forward": {"rev-vdW-DF2_zero_point_change_to_the_top_eV": 0.01, "rev-vdW-DF2_prefactor_over_the_top_at_300_°C_per_s": "2.2e+13", "log10_rate_constant_per_s": {"rev-vdW-DF2": [9.0, 9.8, 10.3], "r²SCAN+rVV10": [9.3, 10.0, 10.5], "optB88-vdW": [9.6, 10.3, 10.8], "RPBE": [11.5, 11.9, 12.1], "range": [2.5, 2.1, 1.8], "range_without_RPBE": [0.6, 0.5, 0.5]}}, "backward": {"rev-vdW-DF2_zero_point_change_to_the_top_eV": -0.03, "rev-vdW-DF2_prefactor_over_the_top_at_300_°C_per_s": "5.5e+12", "log10_rate_constant_per_s": {"rev-vdW-DF2": [10.7, 11.1, 11.4], "r²SCAN+rVV10": [10.7, 11.1, 11.4], "optB88-vdW": [10.8, 11.2, 11.4], "RPBE": [10.4, 10.8, 11.1], "range": [0.4, 0.4, 0.3], "range_without_RPBE": [0.1, 0.1, 0.0]}}}, "in_rev-vdW-DF2": {"apart": {"RhO(Me-amd)*": "Rh to 3 Rh; C to 1 Rh; N to 2 Rh; O to 2 Rh", "Rh(Me-amd)*": "Rh to 4 Rh; N to 1 Rh (×2)", "O*": "O to 3 Rh"}, "along_the_path": {"before": {"eV_against_the_top_on_the_structures_mesh": -0.29, "parting_Rh1–O17_Å": 2.02, "bonded": "Rh to 3 Rh; N to 1 Rh (×2); O to 2 Rh"}, "top": {"eV_against_the_top_on_the_structures_mesh": 0.0, "parting_Rh1–O17_Å": 2.6, "bonded": "Rh to 3 Rh; N to 1 Rh (×2); O to 2 Rh"}, "after": {"eV_against_the_top_on_the_structures_mesh": -0.22, "parting_Rh1–O17_Å": 3.35, "bonded": "Rh to 4 Rh; N to 1 Rh (×2); O to 3 Rh"}}, "at_the_top": {"bonds_to_the_slab_Å": {"Rh1–Rh(s)": [2.41, 2.57, 2.73], "N6–Rh(s)": [2.06], "N12–Rh(s)": [2.13], "O17–Rh(s)": [1.96, 2.0]}, "own_bonds_Å": {"C2–N6": 1.47, "N6–C7": 1.32, "C7–C8": 1.51, "Rh1–N12": 2.1, "C7–N12": 1.41, "N12–C13": 1.48}, "bader_charge_e": -0.79, "bader_charges_e": {"Rh1": 0.24, "C2": 0.31, "N6": -1.05, "C7": 0.91, "C8": 0.02, "N12": -0.94, "C13": 0.29, "O17": -0.79}, "work_function_eV": {"clean": 5.43, "with_it": 3.86}, "d_band_centre_of_the_bonded_atoms_when_clean_eV": -1.77, "largest_move_of_a_slab_atom_Å": 0.14, "wavenumbers_cm-1": "206i 52 77 92 93 113 156 172 183 190 202 235 252 262 343 363 391 440 486 512 538 599 778 936 986 997 1065 1078 1080 1088 1117 1251 1347 1367 1381 1398 1404 1414 1421 1434 1455 1484 2898 2900 2935 2960 2963 2978 2984 3022 3056", "structure_Å": "Rh1 0.00 0.00 1.97; C2 -0.60 4.36 2.94; H3 -1.14 4.50 3.89; H4 -0.73 5.27 2.34; H5 0.48 4.24 3.15; N6 -1.11 3.22 2.18; C7 -1.34 2.09 2.83; C8 -1.12 2.02 4.32; H9 -0.21 2.55 4.61; H10 -1.97 2.48 4.87; H11 -1.03 0.98 4.66; N12 -1.85 0.96 2.16; C13 -2.85 0.19 2.95; H14 -3.13 -0.70 2.36; H15 -3.75 0.81 3.12; H16 -2.45 -0.16 3.92; O17 2.54 -0.24 1.47; Rh(s) 0.27 1.22 -0.09; Rh(s) 1.56 -1.22 0.10; Rh(s) -1.13 -1.23 0.02; Rh(s) -1.12 3.47 0.14; Rh(s) -2.44 1.15 0.12; Rh(s) 2.95 1.15 0.09"}}, "run_times": ["a search for a fragment's poses with the learned potential PET-MAD (81 atoms): 656 s on 16 vCPUs (Intel Xeon).", "a search for a step's saddles with the learned potential PET-MAD (81 atoms): 1,149 s on 16 vCPUs (Intel Xeon).", "rev-vdW-DF2 search for a saddle and its ends in our DFT code, with the learned potential PET-MAD choosing the steps (81 atoms): 1,064 s on 16 vCPUs (Intel Xeon).", "rev-vdW-DF2 relaxation of a slab in our DFT code (64 atoms): 27 s on 16 vCPUs (AMD EPYC).", "rev-vdW-DF2 single point on a slab in our DFT code, with a search for lower electronic states, 3 runs (64 to 81 atoms): 18 to 338 s each on 16 vCPUs (AMD EPYC).", "r²SCAN+rVV10 single point on a slab in our DFT code, with a search for lower electronic states, 2 runs (64 to 81 atoms): 101 to 551 s each on 16 vCPUs (AMD EPYC, Intel Xeon).", "optB88-vdW single point on a slab in our DFT code, with a search for lower electronic states, 2 runs (64 to 81 atoms): 40 to 116 s each on 16 vCPUs (AMD EPYC, Intel Xeon).", "RPBE single point on a slab in our DFT code, with a search for lower electronic states, 2 runs (64 to 81 atoms): 29 to 94 s each on 16 vCPUs (AMD EPYC, Intel Xeon).", "searches for saddles and their ends with a learned potential, and not DFT (81 atoms): 28 s on one shared H100.", "rev-vdW-DF2 force constants of an adsorbate by finite differences in our DFT code, 3 runs (81 atoms): 381 to 733 s each on 16 vCPUs (AMD EPYC, Intel Xeon)."]}